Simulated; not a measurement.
{"property": "capture of carriers at a defect's level", "host": "bulk 2H-WSe₂", "formula": "WSe2", "space_group": "P6_3/mmc", "defect": "Ti on a site of W", "symbol": "Ti_W", "level": "(0/-1)", "series": ["Capture at the levels of Ti_W in bulk 2H-WSe₂", "Capture at the (0/-1) level of Ti_W in bulk 2H-WSe₂, alone and with a neighbouring defect", "Capture at the (0/-1) level of defects on a site of W in bulk 2H-WSe₂", "Capture at the (0/-1) level of Ti on a cation's site, in several hosts"], "method": "Every value is calculated by DFT, and not measured, in our plane-wave PAW DFT code. Each is under its method's name: the screened hybrid HSE06; DD-r²SCAN, which is r²SCAN with a share of 1/ε∞ = 0.084 of unscreened exact exchange; the middle-range hybrid HISS; or plain r²SCAN, whose gap is too narrow. The cell has 120 sites, on the measured lattice (Schutte et al., Journal of Solid State Chemistry, 1987, doi:10.1016/0022-4596(87)90057-0), with one mean-value k-point and smooth cutoffs centred on 330 eV (HSE06 and HISS) and 360 eV (DD-r²SCAN and r²SCAN). The defect's runs and the band edges take large frozen cores for Se. Each charge's start came from a search of many sites, shapes and spins in r²SCAN and HSE06, on an earlier build. HSE06 relaxed those starts. To find two states that a downhill path joins, one charge's structure is then given the other charge and relaxed. Each method relaxed both states at those spins, and followed each along the line through the minima, with closed shells kept unpolarised. Lower electronic states were searched for at both minima's structures, and not at the other points. The points take a looser SCF tolerance than the default, which moved a test's energy by under 0.2 meV. Where the carrier leaves its orbital on the defect, the difference of the two curves is extended as a straight line. Levels have Kumagai and Oba's correction (Phys. Rev. B 89, 195205), and count from that method's own band edges. The ions beyond the cell are added, as a second vibration that a point charge displaces, to the relaxation energies, Huang–Rhys factors, light, barriers and cross-sections. Cross-sections follow Alkauskas, Yan and Van de Walle (Phys. Rev. B 90, 075202), on each method's anharmonic curves. All take HSE06's electron–phonon coupling with the bands within 26 meV of the edge, uncorrected for the cell's charge, and a point charge's Sommerfeld factor at HSE06's harmonic mean mass. That analysis is by our own code. There is no spin–orbit coupling, dispersion term, vibrational entropy or narrowing of the gap by vibrations.", "lab_check": {"result": "This kind missed most of the marks that were set before it was compared with measurements. Only its levels passed. The figures are HSE06's, mostly for Si, Ge and GaN, and no gate oxide or silicon nitride was checked.", "levels": "Passed in HSE06 and DD-r²SCAN, and missed in the other two. 55 of 57 were found, and missed by 0.13 eV on average (10% of the gap), and by up to 0.67. DD-r²SCAN's missed by 0.13, HISS's by 0.18 and r²SCAN's by 0.28. Differences within a host missed by 0.14 eV, which is 90% of their mean size, though those over 0.2 eV had the right sign in 93% of pairs. The only three in oxides (Ga₂O₃ and ZnO) were all about 0.4 eV too shallow (34 to 71% of their depth). HSE06's gaps of GaN and AlN are 8% too narrow, and the other hybrids' 5 to 16% too wide. Oxides' gaps may be further off.", "relaxation_energies": "Missed. 20 were too large by 0.17 eV on average (53% of the measured mean), as an offset and not a factor, and the other hybrids' were larger still. In GaN about 0.07 eV of that comes from how the measured ones are defined. Changes within a host were good to 28%, and those over 0.1 eV had the right sign in 96% of pairs. Ten phonon energies were 37% too low, largely as they leave out the ions beyond the cell.", "light": "Missed. All 16 energies were too low, by 0.45 eV on average (17%; DD-r²SCAN's missed by 12% and HISS's by 11%) and by up to 1.3 in ZnO, though changes over 0.2 eV within a host all had the right sign. Ten widths in GaN were within 11% on average, but their order was unreliable.", "cross_sections": "Missed badly. 30 of 44 got a value. The 16 that release under three times their relaxation energy were off by a median factor of 10, and by up to 10⁵. The other 14 were off by a median factor of about 6,000, and by up to 10¹⁰ or more, nearly all too low, as were all 7 at attractive centres.", "barriers": "Missed. The cross-sections' own had a value for only 11, which missed by 0.02 eV on average, or as much as their size. Of the 16 classical barriers on the curves, 8 were under 0.1 eV, and the rest were 0.12 to 2.3 eV. So a high barrier or a small cross-section here doesn't show that the real capture is slow."}, "known_error": "A random sample, of 69 levels of 25 defects, was repeated in HSE06 in a cell about twice as large, at one k-point. In gaps over 2 eV the levels moved by 0.3% of the gap on average, the relaxation energies by 1.5% of their mean and the barriers by 5% of theirs. In narrower gaps those were 1.3%, 7% and 27%, the last mostly in a few cases. Cross-sections typically moved under twofold, but at worst by over 10⁵ (in Ge). By the later, fuller set of those repeats, about one in nine distances between the minima, and one in seven Huang–Rhys factors, moved by 10% or more. Searching 26 crossings in all coordinates changed their barriers by about 20% of their mean, and lowered 5 by over 0.1 eV. In a small cell, VASP's HSE06 repeated 172 sums of the two relaxation energies to 0.3% of their mean in the wider gaps, and to 0.5% in the narrower. In one more it ended in another electronic state, and was 55% higher. A barrier that rests on an extended curve is rough. Searching 61 defects again, with three times the random moves, found a lower state at 7 of their 183 stable charges (4%).", "definitions": "Q is the mass-weighted distance along the straight line from the higher charge's minimum (x = 0) to the lower's (x = 1). A charge's relaxation energy is its energy at the other's structure above its own minimum. Its phonon energy is from the cell's curvature along Q about that minimum, and its Huang–Rhys factor counts the phonons in its relaxation. A barrier on the curves is the least classical energy at which the two states meet, with the carrier at its band's edge. Tunnelling or a crossing off the line can make a real activation energy far lower, and a repulsive centre's field adds to it. Marcus's is (released − λ)²/4λ, for the mean relaxation energy λ, where the two are within twofold. A capture is inverted if it releases more than the final charge's relaxation energy. Light's energies are vertical ones, between the level and that band's edge. They're given where they lie in the gap and both charges keep the carrier on the defect, and don't show that it glows. A width is at half height, for a Gaussian. It takes one vibration along the line for all those in the cell, and so is narrower than they would give wherever soft and stiff ones both take part. A cross-section is for direct capture by many phonons alone, into one final structure, and is the coefficient over √(3kT/m), with the density-of-states mass. It leaves out capture through excited or hydrogen-like states, other vibrations, Auger capture and light, so a real one can be far larger. The carrier is taken to be in its band, though many oxides trap holes by themselves. A host's atom between the sites, with an empty site beside it, has sometimes just swung aside by about 1 Å, with its bonds whole. A small v is a vacancy.", "notes_with_values_in_HSE06_unless_they_name_another_method": ["Some of these results are doubtful; see the notes after them."], "band_gap_eV": {"HSE06": 1.44, "DD-r²SCAN": 1.45, "HISS": 1.54, "r²SCAN": 1.08}, "level_above_valence_band_eV": {"HSE06": 0.16, "DD-r²SCAN": 0.22, "HISS": 0.2, "r²SCAN": 0.12}, "distance_between_the_minima_u½Å": {"HSE06": 1.01, "DD-r²SCAN": 0.46, "HISS": 1.39, "r²SCAN": 0.39}, "longest_move_of_an_atom_Å": {"HSE06": 0.04, "DD-r²SCAN": 0.01, "HISS": 0.06, "r²SCAN": 0.01}, "states": [{"charge": 0, "net_spin_μB": 0, "structure_in_HSE06": "One Ti lies on a 6-fold site of W, with 6 Se at 2.51 to 2.52 Å.", "relaxation_energy_eV": {"HSE06": 0.02, "DD-r²SCAN": 0.01, "HISS": 0.06, "r²SCAN": 0.01}, "phonon_energy_meV": {"HSE06": 14, "DD-r²SCAN": 17, "HISS": 17, "r²SCAN": 17}, "Huang_Rhys_factor": {"HSE06": 1.5, "DD-r²SCAN": 0.47, "HISS": 3.3, "r²SCAN": 0.35}}, {"charge": -1, "net_spin_μB": 1, "structure_in_HSE06": "One Ti lies on a 6-fold site of W, with 6 Se at 2.50 to 2.53 Å.", "relaxation_energy_eV": {"HSE06": 0.02, "DD-r²SCAN": 0.01, "HISS": 0.07, "r²SCAN": 0.01}, "phonon_energy_meV": {"HSE06": 13, "DD-r²SCAN": 16, "HISS": 17, "r²SCAN": 17}, "Huang_Rhys_factor": {"HSE06": 1.1, "DD-r²SCAN": 0.49, "HISS": 3.8, "r²SCAN": 0.36}}], "electron_capture": {"reaction": "Ti_W(0) + e⁻ → Ti_W(-1)", "centre": "neutral", "energy_released_eV": {"HSE06": 1.28, "DD-r²SCAN": 1.22, "HISS": 1.34, "r²SCAN": 0.96}, "barrier_on_the_curves_eV": {"HSE06": "over 2.5", "DD-r²SCAN": "over 2.5", "HISS": "not found, as the level stops moving", "r²SCAN": "over 2.5"}, "Marcus's_barrier_eV": {"HSE06": "over 2.5", "DD-r²SCAN": "over 2.5", "HISS": "over 2.5", "r²SCAN": "over 2.5"}, "emitted_light_eV": {"HSE06": 1.26, "DD-r²SCAN": 1.22, "HISS": 1.27, "r²SCAN": 0.95}, "its_width_at_0_K_eV": {"HSE06": 0.03, "DD-r²SCAN": 0.03, "HISS": 0.07, "r²SCAN": 0.03}, "absorbed_light_that_frees_the_carrier_eV": {"HSE06": 1.3, "DD-r²SCAN": 1.23, "HISS": 1.39, "r²SCAN": 0.97}, "no_cross_section": "No usable electron–phonon coupling was obtained."}, "hole_capture": {"reaction": "Ti_W(-1) + h⁺ → Ti_W(0)", "centre": "attractive", "energy_released_eV": {"HSE06": 0.16, "DD-r²SCAN": 0.22, "HISS": 0.2, "r²SCAN": 0.12}, "barrier_rests_on_an_extended_curve_in": "HSE06, DD-r²SCAN and HISS", "barrier_on_the_curves_eV": {"HSE06": 0.34, "DD-r²SCAN": 0.92, "HISS": "0.1 to 0.2, by where the extension begins", "r²SCAN": 0.57}, "Marcus's_barrier_eV": {"HSE06": 0.27, "DD-r²SCAN": 1.31, "HISS": 0.08, "r²SCAN": 0.45}, "emitted_light_eV": {"HSE06": 0.14, "DD-r²SCAN": 0.21, "HISS": 0.14, "r²SCAN": 0.11}, "its_width_at_0_K_eV": {"HSE06": 0.04, "DD-r²SCAN": 0.03, "r²SCAN": 0.03}, "absorbed_light_that_frees_the_carrier_eV": {"HSE06": 0.18, "DD-r²SCAN": 0.23, "HISS": 0.26, "r²SCAN": 0.12}, "doubts_on_the_cross_section": "In HSE06 the capture releases over three times its relaxation energy, where one vibration gives far too little, and other routes usually take over. The coupling is that of one of several orbitals of nearly the same energy, so the carrier's own may differ. An attractive centre often captures much faster through its hydrogen-like states.", "direct_multiphonon_cross_section_at_300_K_cm²": {"HSE06": 6.1e-18, "DD-r²SCAN": 1.7e-21, "r²SCAN": 5.4e-18}, "its_range_among_the_hybrids_in_decades": 3.6, "in_HSE06": {"coupling_eV_per_u½Å": 0.0037, "coupling_taken_at": "Ti_W(-1)", "Sommerfeld_factor_at_300_K": 12.0, "coefficient_at_300_K_cm³_per_s": 8.3e-11, "cross_section_cm²": {"150 K": 1.1e-18, "450 K": 1.9e-17}, "its_activation_energy_near_300_K_eV": 0.07}}, "agreement_between_methods": {"the_level_lies": {"in the gap's lower half": "HSE06, DD-r²SCAN, HISS and r²SCAN"}, "the_lower_barrier_on_the_curves_is": {"the hole's": "HSE06, DD-r²SCAN and r²SCAN"}, "the_electron's_capture_is": {"inverted": "HSE06, DD-r²SCAN, HISS and r²SCAN"}, "the_hole's_capture_is": {"inverted": "HSE06, DD-r²SCAN, HISS and r²SCAN"}, "range_of_λ_among_the_hybrids_as_percent_of_its_mean": 177}, "atoms_in_HSE06": {"orbital_that_takes_the_carrier": "By Löwdin's projections at x = 0.5 and one k-point, which can make like atoms differ, it has 14% on Ti1 (mostly d), 8% on W5 (mostly d), 8% on W4 (mostly d), 6% on W2 (mostly d) and 6% on W1 (mostly d), and 14% on the half of the atoms that is furthest from the defect.", "bonds_and_near_distances_that_change_most_Å_from_0_to_-1": ["Se2–Ti1 2.515 → 2.496", "Se1–Ti1 2.515 → 2.496", "Se2–W1 2.509 → 2.525", "Se1–W1 2.509 → 2.524", "W2–Se1 2.511 → 2.527", "W2–Se2 2.511 → 2.526"], "columns": "atom | place at x = 0, in Å from the defect's middle | move to x = 1, in Å | moments at x = 0 and 1, in μB | Bader charges likewise", "nearest_atoms": ["Ti1 | 0.00 0.00 0.00 | -0.03 0.02 0.00 | 0.00 0.15 | 1.59 1.58", "Se1 | -1.66 0.96 1.63 | 0.01 0.00 0.02 | 0.00 0.01 | -0.68 -0.70", "Se2 | -1.66 0.96 -1.63 | 0.01 0.00 -0.02 | 0.00 0.01 | -0.68 -0.70", "Se3 | 0.00 -1.93 -1.63 | 0.00 0.01 0.00 | 0.00 0.03 | -0.68 -0.69", "Se4 | 0.00 -1.93 1.62 | 0.00 0.01 0.01 | 0.00 0.03 | -0.68 -0.69", "Se5 | 1.67 0.96 1.62 | -0.01 0.00 0.01 | 0.00 0.03 | -0.68 -0.69", "Se6 | 1.67 0.96 -1.62 | -0.01 -0.01 -0.01 | 0.00 0.03 | -0.68 -0.69", "W1 | -1.67 2.87 0.00 | 0.02 0.00 0.00 | 0.00 0.06 | 1.18 1.15", "W2 | -3.32 0.01 0.00 | 0.01 -0.01 0.00 | 0.00 0.06 | 1.18 1.15", "W3 | 1.68 2.87 0.00 | -0.02 0.00 0.00 | 0.00 -0.01 | 1.18 1.15", "W4 | 1.65 -2.89 0.00 | -0.01 -0.02 0.00 | 0.00 0.23 | 1.18 1.19", "W5 | 3.33 0.01 0.00 | 0.01 0.02 0.00 | 0.00 0.23 | 1.19 1.19"]}, "curves_in_HSE06": {"columns": "x | Q in u½Å | the cell's energy in eV above its own minimum, of Ti_W(0) | of Ti_W(-1). Brackets mark a point that the curve leaves out, as one charge's electrons are changing their state there or before it, and a dash one that wasn't obtained.", "points": ["-8.38 | -8.48 | 2.600 | 2.843", "-6.27 | -6.35 | 1.405 | 1.597", "-4.30 | -4.35 | 0.624 | 0.757", "-2.45 | -2.48 | 0.184 | 0.259", "0.00 | 0.00 | 0.000 | 0.014", "0.25 | 0.25 | 0.001 | 0.008", "0.50 | 0.51 | 0.006 | 0.004", "0.75 | 0.76 | 0.012 | 0.001", "1.00 | 1.01 | 0.021 | 0.000", "3.85 | 3.90 | (0.244) | 0.241", "5.39 | 5.46 | (0.531) | 0.612", "7.49 | 7.59 | – | 1.401", "9.72 | 9.84 | – | 2.599"]}, "host_crystal": {"primitive_cell_Å": ["3.2820 0.0000 0.0000", "-1.6410 2.8423 0.0000", "0.0000 0.0000 12.9600"], "supercell_matrix": [[0, -4, 0], [1, 0, 1], [-5, -3, 0]], "nearest_image_Å": 13.1, "means_over_directions_in_r²SCAN": {"optical_permittivity": 11.97, "static_permittivity": 12.1, "mean_longitudinal_optical_phonon_meV": 32}, "masses_of_one_band_and_valley_in_HSE06": {"electron": {"density_of_states": 0.44, "harmonic_mean": 0.44}, "hole": {"density_of_states": 0.75, "harmonic_mean": 0.74}}}, "notes_on_the_results": {"notes_with_values_in_HSE06_unless_they_name_another_method": ["In the search for starts Ti_W(0) had another spin within 0.1 eV, so its spin is undecided.", "In HISS the level stops moving along the line before it reaches the conduction band. An excited state, which an extended curve may follow, or other motions could still take it there, so this doesn't show that electrons are captured slowly.", "In HISS the range of the hole's barrier includes an extension from a point at which two orbitals seem to mix, which tends to be too high.", "In HISS the curves leave out one or more points at or between the minima, from where the energy or slope breaks from their trend, so barriers beyond that are less sure."]}, "run_times": ["HSE06 relaxation and search for lower electronic states in our DFT code, 3 runs (120 atoms): 36 to 122 s each on one H100.", "HSE06 in our DFT code: both charges' relaxations, the points of both curves, and the searches for lower electronic states (120 atoms): 288 s on one H100.", "HSE06 relaxation of the perfect supercell, and band edges in the primitive cell, in our DFT code (120 atoms): 12 s on one H100.", "HSE06 electron–phonon couplings with the band edges in our DFT code (120 atoms): 116 s on one H100.", "DD-r²SCAN in our DFT code: both charges' relaxations, the points of both curves, and the searches for lower electronic states (120 atoms): 337 s on one H100.", "DD-r²SCAN relaxation of the perfect supercell, and band edges in the primitive cell, in our DFT code (120 atoms): 22 s on one H100.", "HISS in our DFT code: both charges' relaxations, the points of both curves, and the searches for lower electronic states (120 atoms): 311 s on one H100.", "HISS relaxation of the perfect supercell, and band edges in the primitive cell, in our DFT code (120 atoms): 25 s on one H100.", "r²SCAN in our DFT code: both charges' relaxations, the points of both curves, and the searches for lower electronic states (120 atoms): 718 s on 32 vCPUs (AMD EPYC 9755).", "r²SCAN relaxation of the perfect supercell, and band edges in the primitive cell, in our DFT code (120 atoms): 14 s on 32 vCPUs (AMD EPYC 9755)."]}